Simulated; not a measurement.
{"formula": "MgH4C4O6", "space_group": "C2/c", "property": "Seebeck coefficient against doping and temperature", "of": {"carriers": "holes"}, "method": {"name": "Boltzmann equation at a constant relaxation time, on r²SCAN's bands with spin–orbit coupling", "program": "The DFT code and BoltzTraP2 26.3.1", "known_error": "In our only tests with gaps over 1 eV in r²SCAN, on three oxides and TiCoSb, whose gaps reach 2.2 eV, it fell short of all 14 measured coefficients, typically by a third. Our checks add no k-points between the lines that a note describes, so a value can occasionally be off by several times what they show, above all where many bands cross near an edge, as in a supercell."}, "notes": ["Each mass is that of one parabolic band with as many holes and the same conductivity or Seebeck coefficient.", "The values without an axis are for grains of all orientations side by side. In so low a symmetry the axes are the conductivity's principal ones, which are found anew at each doping and temperature.", "While one sign of carrier conducts, the coefficient depends on how the relaxation time changes with energy, and not on its length. The second set of values has scattering in proportion to the density of states, which in doped crystals missed measurements by more, nearly always falling short, and sometimes had the wrong sign.", "Doping only moves the Fermi level in the static crystal's bands, which is crude at 10²¹ per cm³. Phonon drag and polarons are left out, and whether the crystal can be so doped or so heated isn't calculated.", "The remaining notes are on the crystal's structure and ground state.", "The gap in r²SCAN is typically 20 to 30% too narrow, by our tests."], "caution": "Some of these results are doubtful; see the notes after them.", "structure": {"cell": {"a": 6.774, "b": 9.36, "c": 9.437, "beta": 108.1}, "sites": [["Mg", "4e", 0, 0.1434, 0.25], ["H", "8f", 0.0956, 0.1609, 0.5556], ["H", "8f", 0.0722, 0.3534, 0.9248], ["C", "8f", 0.1538, 0.283, 0.0166], ["C", "8f", 0.2271, 0.3695, 0.1608], ["O", "8f", 0.0215, 0.1733, 0.0372], ["O", "8f", 0.2123, 0.0061, 0.8457], ["O", "8f", 0.2242, 0.3047, 0.2782]], "relaxed_in": "r²SCAN", "starting_structure": "a measured one from the Crystallography Open Database"}, "values": {"net_doping_per_cm3": [1e+18, 1e+19, 1e+20, 1e+21], "seebeck_coefficient_microvolt_per_K": {"300 K": [745, 547, 348, 150], "600 K": [788, 590, 391, 190], "900 K": [805, 606, 408, 206]}, "seebeck_coefficient_with_scattering_by_density_of_states_microvolt_per_K": {"300 K": [729, 530, 332, 136], "600 K": [779, 581, 382, 182], "900 K": [801, 602, 404, 202]}, "seebeck_coefficient_by_axis_microvolt_per_K": {"best conducting": {"300 K": [743, 545, 346, 146], "600 K": [780, 581, 382, 180], "900 K": [794, 596, 397, 194]}, "second": {"300 K": [737, 538, 340, 140], "600 K": [788, 590, 392, 193], "900 K": [810, 611, 413, 212]}, "third": {"300 K": [820, 621, 423, 223], "600 K": [845, 647, 448, 244], "900 K": [846, 648, 449, 245]}}, "conductivity_over_relaxation_time_1e18_per_ohm_m_s": {"300 K": [0.0041, 0.041, 0.4, 3.7], "600 K": [0.0028, 0.028, 0.28, 2.5], "900 K": [0.0021, 0.021, 0.2, 1.9]}, "conductivity_over_relaxation_time_by_axis_1e18_per_ohm_m_s": {"best conducting": {"300 K": [0.0077, 0.077, 0.77, 6.9], "600 K": [0.0051, 0.051, 0.5, 4.6], "900 K": [0.0036, 0.036, 0.35, 3.2]}, "second": {"300 K": [0.0039, 0.039, 0.38, 3.3], "600 K": [0.0025, 0.025, 0.25, 2.3], "900 K": [0.0019, 0.019, 0.19, 1.7]}, "third": {"300 K": [0.00064, 0.0064, 0.064, 0.72], "600 K": [0.00075, 0.0075, 0.076, 0.77], "900 K": [0.0007, 0.007, 0.07, 0.69]}}, "fermi_level_below_the_valence_band_top_eV": {"300 K": [-0.17, -0.12, -0.05, 0.02], "600 K": [-0.39, -0.28, -0.16, -0.03], "900 K": [-0.63, -0.45, -0.27, -0.08]}, "conductivity_mass_in_electron_masses": {"300 K": [6.9, 6.9, 7.0, 7.7], "600 K": [10, 10, 10, 11], "900 K": [14, 14, 14, 15]}, "seebeck_mass_in_electron_masses": {"300 K": [7.0, 7.0, 6.9, 6.1], "600 K": [4.9, 4.9, 4.9, 4.4], "900 K": [3.7, 3.7, 3.7, 3.4]}, "highest_power_factor_over_relaxation_time_1e10_W_per_m_K2_s": {"300 K": 8.6, "600 K": 9.2, "900 K": 8.0}, "doping_at_that_power_factor_per_cm3": {"300 K": 7e+20, "600 K": 9e+20, "900 K": 1e+21}, "seebeck_coefficient_at_that_power_factor_microvolt_per_K": {"300 K": 186, "600 K": 197, "900 K": 206}, "gap_of_these_bands_eV": 4.73}, "ground_state": {"method": "r²SCAN", "program": "dft", "energy_above_hull_meV_per_atom": 137, "magnetic_order": "none"}, "notes_on_the_results": {"notes": ["The holes are so heavy that they may hop rather than move in bands, which the calculation assumes.", "The bands have a gap of 4.73 eV, against a gap of 4.73 eV without spin–orbit coupling.", "Within 0.3 eV of their top, the valence bands have maxima at the zone-boundary point k = (0.5, 0.5, −0.5) (one valley) and at a point near k = (0.21, 0.99, −0.17) (2 valleys, 0.10 eV lower). Here k is in the reciprocal axes of the conventional cell. Valleys with a barrier of under 15 meV between them count as one. Where two bands cross, the interpolation can make the crossing look like a valley.", "The sums count the calculated bands' states within 1.2 eV of the band edges, with BoltzTraP2's limit on the Fermi function's argument (fd._FD_XMAX) set to 60. For the second set, our script finds the mean squared velocity at each energy in bins of 0.005 meV, on up to eight randomly shifted k-meshes.", "BoltzTraP2 interpolated the bands from 1,021 k-points that symmetry leaves distinct, and misses further points near the edges by about 1 meV. The crystal's lattice planes lie up to 9.0 Å apart, so each k-point near a band edge was put on a line of 16 across the zone, at right angles to those planes. As a check, the sums were repeated with lines of half as many, and with a Fourier series that is smoother from one line to the next, each time with other random shifts. That changes the given tables of Seebeck coefficients and conductivities by 1% or less, with a coefficient's size taken as at least 86 μV/K and at most 500.", "The highest power factor is sought among the dopings of 10¹⁷ to 10²¹ per cm³ that give the coefficient the carriers' own sign, and leave the Fermi level within 0.5 eV of the gap. At 900 K it is still rising at one of those limits."]}, "run_times": {"this_property": ["r²SCAN+SOC single point with band energies, 2 runs (30 atoms, 45 k-points): 22 s (bands at 44 k-points) and 26 s (bands at 65 k-points) on 16 vCPUs (AMD EPYC).", "r²SCAN+SOC single point with band energies, 4 runs (30 atoms, 45 k-points): from 1.9 min to 4.9 min (both of those: bands at 239 k-points) on 16 vCPUs (Intel Xeon), summing to 14 min.", "BoltzTraP2, band interpolation and Boltzmann transport, 3 runs (30 atoms, 11 bands): from 20 s to 36 s (both of those: 1,021 irreducible k-points) on 4 vCPUs, summing to 89 s.", "BoltzTraP2, band interpolation and search for valleys (30 atoms, 11 bands, 73 irreducible k-points): 2 s on 4 vCPUs (Intel Xeon).", "Together these used 3.9 vCPU-hours."]}}